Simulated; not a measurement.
{"material": "amorphous SiO₂/largely crystalline HfO₂ with an oxide layer of 75% Sc and 25% Mg", "family": "dipole layers between amorphous silica and largely crystalline hafnia", "design": {"dopant": "Mg", "codopant": "Sc", "share": 75}, "added_cations_1e14_per_cm2": {"Mg": 1.81, "Sc": 5.44}, "method": "Learned potentials made this structure. NEP89 quenched the two films, and PET-MAD relaxed them, and then, with every mass set to 25 u, melted the middle of the stack at 5000 K, held it at 3200 K for 4.5 ps, cooled it to 1400 K in 9 ps and then to 100 K, and relaxed it. r²SCAN at 500 eV (PAW, Γ point, dipole correction) then relaxed it for up to 12 steps, towards 0.12 eV/Å. Atoms tagged 0 stayed where the potentials put them, and those tagged 2 moved as one body. The undoped stacks' and crystalline oxides' values were calculated beforehand in the DFT code, with the same PAW files. A threshold shift is the vacuum step of a blank, which is the same stack with a layer of HfO₂, less this stack's.", "check_against_measurements": "This method missed its check: for six elements, differences between mean shifts were 0.32 V off, where 0.25 was allowed and predicting no change gives 0.44. That supports a large change's direction, and not its size. The other quantities are unchecked. Measured with Sc alone, in other stacks: −0.05 V for a whole film of its oxide, with fixed charge taken out (Adachi et al., ECS Transactions 11(4), 157, 2007).", "limits": "There is no silicon channel, gate metal or fixed charge, and the layer was put at the interface by hand. The potentials have no explicit long-range electrostatics. PET-MAD's energies favour large dipoles more than r²SCAN's do, so it probably exaggerates differences between layers. The slab's free faces can set its gap. The melt's height is fixed by an assumed volume for each oxide, which the added thickness mostly repeats.", "note": "This is one small glass. Its step scatters from glass to glass by 0.6 to 1.2 V, depending on the layer, so only the mean of many is a prediction. A state's shares are as the DFT code divides it among the atoms, and another division would give other shares.", "zero_of_the_shifts": "The blank only adds HfO₂ to HfO₂, which should shift nothing, yet its vacuum step lies 0.26 ± 0.05 V from that of the stack with no layer, for an unknown cause. So the zero of these shifts is unsure by about that much, and those from the blank were mostly more negative than the measured ones. This layer's mean shift is negative from the blank and positive from the stack with no layer, so the calculation doesn't show which way it moves a threshold.", "threshold_shift_of_all_cells_V": {"mean": -0.183, "standard_error": 0.07, "cells": 128, "mean_from_the_stack_with_no_layer": 0.082}, "r2SCAN": {"vacuum_step_hafnia_less_silica_eV": -1.736, "slab_gap_eV": 3.449, "highest_filled_state_shares": {"O": 0.94, "Si": 0.04, "Hf": 0.0, "Sc": 0.01, "Mg": 0.02}, "lowest_empty_state_shares": {"O": 0.29, "Si": 0.0, "Hf": 0.27, "Sc": 0.43, "Mg": 0.0}, "threshold_shift_V": 0.147, "largest_force_left_eV_per_angstrom": 0.106, "dopants": {"Mg": {"effective_coordination_number": 3.93, "oxygen_bond_angstrom": 1.999, "share_of_its_oxygens_on_Si": 0.67, "share_of_its_oxygens_on_Hf": 0.56}, "Sc": {"effective_coordination_number": 4.66, "oxygen_bond_angstrom": 2.068, "share_of_its_oxygens_on_Si": 0.56, "share_of_its_oxygens_on_Hf": 0.6}}, "Si_O_Si_bridges": 39, "oxygens_on_one_Si": 18, "O_O_bonds": 0}, "structure_from_the_learned_potentials": {"cell_angstrom": [10.5, 10.5, 29.0], "elements": "O Si O O Si O O O O O O O Si Si O O Si Si O O Si O O O O O O Si Si O Si Si O Si Si Si O Si O O O Si Si O O O O O Si Si O O Si Si O O O O O O Si O O O O Si O O O O Si O O O O Hf O O Hf O O O O O O O Hf O O O O O O Hf O O O O Hf O O O Hf Hf O O Hf Hf O O O O O O O O Hf O Hf O Hf Hf O Hf O Hf O Hf O Hf Hf O Hf O O Hf O Hf Hf O O Hf O Hf Sc Mg O Sc O Mg O O O O Sc Sc O O O O Sc O Sc", "tags": "1110101000100111000001001001111110110001010111110001001000010100101100101222221122111122212121221122121111222111111212221222212121112121222112111111111111111111111", "positions_angstrom": [[5.066, 4.093, 10.414], [4.965, 0.358, 11.528], [8.647, 5.121, 11.775], [10.174, 3.996, 5.474], [7.121, 5.976, 16.156], [6.128, 1.006, 5.952], [5.594, 1.319, 10.4], [4.032, 7.667, 8.575], [0.287, 7.834, 7.79], [8.171, 8.088, 8.139], [5.989, 10.324, 12.633], [9.475, 1.37, 5.865], [5.433, 10.312, 6.846], [3.612, 4.065, 9.803], [9.789, 8.437, 10.118], [8.536, 10.007, 11.759], [9.619, 8.668, 8.54], [2.504, 10.096, 7.108], [2.319, 4.42, 5.852], [2.261, 8.677, 6.306], [0.765, 8.012, 6.246], [7.15, 6.902, 10.307], [1.303, 0.606, 6.735], [10.314, 9.224, 5.635], [8.362, 1.869, 12.417], [5.412, 8.695, 6.529], [7.575, 3.194, 5.776], [2.464, 7.59, 14.365], [4.349, 2.195, 13.789], [2.658, 2.815, 10.122], [7.548, 6.356, 11.816], [8.844, 1.011, 11.133], [10.304, 4.064, 10.054], [4.936, 7.294, 7.271], [2.094, 6.6, 11.382], [10.195, 4.814, 11.517], [6.409, 2.52, 8.078], [6.594, 1.3, 9.139], [6.242, 6.45, 7.718], [2.987, 5.353, 10.841], [8.523, 5.543, 8.698], [9.454, 8.677, 11.673], [10.264, 0.127, 6.519], [8.056, 1.259, 9.743], [0.532, 3.805, 12.501], [4.017, 1.448, 12.384], [6.261, 6.011, 12.644], [3.994, 3.845, 13.779], [9.132, 2.937, 6.182], [0.816, 5.0, 6.106], [6.099, 10.469, 8.329], [3.214, 1.66, 14.869], [6.217, 2.586, 6.453], [9.75, 4.507, 8.572], [0.525, 6.205, 11.455], [9.269, 3.171, 7.787], [0.504, 5.069, 7.704], [4.152, 6.164, 6.395], [0.719, 6.55, 5.542], [4.188, 9.633, 10.732], [3.755, 4.588, 6.625], [2.287, 7.89, 10.461], [2.544, 9.824, 8.7], [3.454, 4.271, 8.189], [0.301, 8.786, 12.532], [7.463, 6.754, 8.711], [2.641, 6.919, 12.888], [2.775, 9.216, 14.433], [3.888, 0.28, 6.705], [4.923, 3.544, 6.127], [3.349, 8.765, 9.625], [9.679, 10.195, 7.982], [0.265, 2.151, 15.515], [2.775, 2.462, 21.506], [0.049, 2.453, 21.701], [4.179, 7.703, 21.996], [2.807, 0.705, 23.457], [8.058, 0.705, 23.457], [0.836, 3.218, 17.214], [4.505, 3.222, 17.367], [0.043, 5.95, 21.705], [8.053, 4.204, 23.472], [3.494, 6.703, 15.264], [3.963, 0.718, 19.819], [9.64, 7.36, 16.925], [1.982, 3.942, 18.82], [9.426, 4.2, 21.996], [2.803, 4.202, 23.466], [0.368, 0.698, 23.516], [9.332, 4.301, 19.807], [2.766, 5.948, 21.509], [8.265, 6.053, 15.068], [8.016, 5.948, 21.511], [9.52, 5.978, 18.477], [8.025, 2.464, 21.51], [0.049, 9.448, 21.697], [6.364, 8.83, 18.7], [1.142, 6.689, 18.6], [1.516, 2.453, 23.088], [8.055, 7.701, 23.462], [3.772, 7.72, 19.783], [5.614, 7.708, 23.526], [5.049, 8.248, 17.373], [9.516, 0.646, 16.293], [9.305, 9.8, 14.664], [6.923, 2.873, 18.315], [4.179, 4.204, 21.996], [6.767, 2.456, 23.093], [5.295, 9.453, 21.704], [5.813, 2.012, 14.392], [8.823, 0.641, 19.936], [4.893, 10.03, 16.522], [10.112, 4.662, 17.164], [4.347, 4.292, 19.828], [7.516, 5.757, 17.789], [0.364, 7.701, 23.521], [3.933, 4.862, 15.802], [5.619, 0.704, 23.519], [9.431, 7.699, 21.993], [5.612, 4.204, 23.525], [8.178, 9.302, 19.337], [4.184, 0.706, 21.992], [2.803, 7.701, 23.463], [6.763, 5.953, 23.096], [5.3, 2.457, 21.703], [8.544, 2.526, 19.341], [5.292, 5.956, 21.71], [2.866, 9.549, 19.466], [2.773, 9.452, 21.508], [2.828, 5.886, 19.302], [0.65, 8.558, 17.491], [9.276, 9.721, 17.689], [1.515, 9.448, 23.088], [9.854, 1.995, 17.928], [8.025, 9.451, 21.509], [3.452, 2.533, 19.002], [0.361, 4.2, 23.522], [9.436, 0.7, 21.991], [6.765, 9.453, 23.09], [2.438, 1.424, 17.646], [0.977, 10.092, 16.135], [1.511, 5.948, 23.092], [9.198, 7.666, 19.77], [3.044, 0.078, 16.126], [0.819, 10.039, 13.886], [4.802, 4.95, 12.101], [2.899, 8.817, 17.501], [5.807, 4.562, 18.333], [4.203, 5.965, 17.729], [6.337, 2.471, 16.281], [6.22, 7.325, 16.126], [1.274, 1.268, 13.055], [7.784, 1.284, 15.755], [0.942, 7.52, 14.967], [1.214, 2.208, 11.208], [9.432, 7.606, 14.807], [10.359, 1.038, 10.638], [0.991, 9.546, 19.177], [2.124, 4.089, 15.823], [8.541, 7.552, 12.488], [7.407, 0.701, 13.685], [6.076, 4.668, 16.048], [1.433, 2.903, 14.15]]}, "structure_after_r2SCAN": {"cell_angstrom": [10.5, 10.5, 29.0], "elements": "O Si O O Si O O O O O O O Si Si O O Si Si O O Si O O O O O O Si Si O Si Si O Si Si Si O Si O O O Si Si O O O O O Si Si O O Si Si O O O O O O Si O O O O Si O O O O Si O O O O Hf O O Hf O O O O O O O Hf O O O O O O Hf O O O O Hf O O O Hf Hf O O Hf Hf O O O O O O O O Hf O Hf O Hf Hf O Hf O Hf O Hf O Hf Hf O Hf O O Hf O Hf Hf O O Hf O Hf Sc Mg O Sc O Mg O O O O Sc Sc O O O O Sc O Sc", "tags": "1110101000100111000001001001111110110001010111110001001000010100101100101222221122111122212121221122121111222111111212221222212121112121222112111111111111111111111", "positions_angstrom": [[5.022, 4.044, 10.402], [4.974, 0.309, 11.511], [8.566, 5.125, 11.743], [10.174, 3.996, 5.474], [7.191, 6.055, 15.857], [6.128, 1.006, 5.952], [5.649, 1.287, 10.424], [4.032, 7.667, 8.575], [0.287, 7.834, 7.79], [8.171, 8.088, 8.139], [5.971, 10.284, 12.642], [9.475, 1.37, 5.865], [5.433, 10.312, 6.846], [3.573, 4.041, 9.788], [9.8, 8.4, 10.112], [8.448, 9.968, 11.648], [9.619, 8.668, 8.54], [2.504, 10.096, 7.108], [2.319, 4.42, 5.852], [2.261, 8.677, 6.306], [0.765, 8.012, 6.246], [7.088, 6.895, 10.287], [1.303, 0.606, 6.735], [10.314, 9.224, 5.635], [8.441, 1.84, 12.33], [5.412, 8.695, 6.529], [7.575, 3.194, 5.776], [2.472, 7.682, 14.257], [4.38, 2.267, 13.609], [2.598, 2.808, 10.098], [7.462, 6.352, 11.796], [8.851, 0.953, 11.047], [10.246, 4.014, 10.057], [4.936, 7.294, 7.271], [2.023, 6.592, 11.306], [10.113, 4.841, 11.484], [6.409, 2.52, 8.078], [6.594, 1.3, 9.139], [6.242, 6.45, 7.718], [2.939, 5.354, 10.788], [8.523, 5.543, 8.698], [9.368, 8.646, 11.632], [10.264, 0.127, 6.519], [8.087, 1.279, 9.671], [0.469, 3.872, 12.456], [4.019, 1.426, 12.286], [6.177, 6.032, 12.632], [3.976, 3.908, 13.586], [9.132, 2.937, 6.182], [0.816, 5.0, 6.106], [6.099, 10.469, 8.329], [3.254, 1.782, 14.71], [6.217, 2.586, 6.453], [9.75, 4.507, 8.572], [0.444, 6.216, 11.318], [9.269, 3.171, 7.787], [0.504, 5.069, 7.704], [4.152, 6.164, 6.395], [0.719, 6.55, 5.542], [4.219, 9.583, 10.711], [3.755, 4.588, 6.625], [2.254, 7.906, 10.438], [2.544, 9.824, 8.7], [3.454, 4.271, 8.189], [0.143, 8.66, 12.622], [7.463, 6.754, 8.711], [2.496, 6.876, 12.841], [2.743, 9.305, 14.166], [3.888, 0.28, 6.705], [4.923, 3.544, 6.127], [3.345, 8.758, 9.611], [9.679, 10.195, 7.982], [0.323, 2.264, 15.315], [2.792, 2.56, 21.2], [0.066, 2.552, 21.394], [4.196, 7.802, 21.69], [2.824, 0.803, 23.151], [8.076, 0.804, 23.151], [0.856, 3.358, 16.997], [4.515, 3.377, 17.075], [0.06, 6.048, 21.399], [8.07, 4.303, 23.166], [3.615, 6.879, 15.098], [4.019, 0.817, 19.538], [9.584, 7.475, 16.685], [2.018, 4.029, 18.587], [9.443, 4.299, 21.69], [2.82, 4.3, 23.16], [0.385, 0.797, 23.21], [9.339, 4.392, 19.522], [2.783, 6.046, 21.203], [8.375, 6.086, 14.807], [8.033, 6.046, 21.204], [9.526, 6.085, 18.212], [8.043, 2.562, 21.204], [0.066, 9.547, 21.391], [6.39, 8.887, 18.347], [1.156, 6.76, 18.308], [1.534, 2.551, 22.782], [8.073, 7.8, 23.155], [3.784, 7.81, 19.502], [5.631, 7.806, 23.22], [5.087, 8.299, 17.004], [9.561, 0.78, 16.1], [9.277, 9.944, 14.483], [6.904, 2.987, 18.061], [4.196, 4.303, 21.69], [6.785, 2.554, 22.787], [5.312, 9.551, 21.398], [5.855, 2.13, 14.182], [8.797, 0.736, 19.637], [4.926, 10.081, 16.163], [10.12, 4.774, 16.897], [4.382, 4.401, 19.544], [7.538, 5.85, 17.507], [0.381, 7.8, 23.215], [3.976, 4.965, 15.557], [5.636, 0.803, 23.212], [9.448, 7.798, 21.687], [5.629, 4.303, 23.219], [8.184, 9.391, 19.034], [4.202, 0.805, 21.686], [2.821, 7.799, 23.157], [6.78, 6.052, 22.79], [5.317, 2.555, 21.397], [8.526, 2.626, 19.069], [5.309, 6.054, 21.404], [2.909, 9.646, 19.152], [2.79, 9.55, 21.202], [2.852, 5.99, 19.018], [0.675, 8.612, 17.174], [9.323, 9.819, 17.441], [1.532, 9.547, 22.782], [9.899, 2.116, 17.715], [8.042, 9.55, 21.203], [3.502, 2.628, 18.722], [0.378, 4.298, 23.216], [9.453, 0.799, 21.685], [6.783, 9.551, 22.784], [2.499, 1.493, 17.406], [0.993, 10.219, 15.864], [1.529, 6.047, 22.786], [9.215, 7.774, 19.49], [3.07, 0.155, 15.87], [0.797, 10.178, 13.685], [4.743, 5.003, 12.005], [2.944, 8.897, 17.201], [5.834, 4.703, 18.061], [4.257, 6.079, 17.47], [6.38, 2.634, 16.035], [6.328, 7.422, 15.789], [1.315, 1.379, 12.884], [7.808, 1.406, 15.612], [1.027, 7.608, 15.035], [1.052, 2.282, 11.063], [9.484, 7.699, 14.558], [10.38, 0.86, 10.603], [1.051, 9.619, 18.866], [2.156, 4.244, 15.62], [8.431, 7.557, 12.441], [7.424, 0.708, 13.611], [6.126, 4.767, 15.774], [1.521, 3.016, 13.987]]}, "run_times": ["melt and quench of 2 cells with the learned potential PET-MAD, 64 runs (163 atoms): 2,967 to 6,470 s each on 4 vCPUs (AMD EPYC, Intel Xeon).", "r²SCAN relaxation, 128 runs (163 atoms): 99 to 826 s each on 16 vCPUs (AMD EPYC, Intel Xeon).", "HSE06 single point, 4 runs (163 atoms): 669 to 952 s each on 16 vCPUs (Intel Xeon)."]}